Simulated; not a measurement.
{"title": "Diffusion of Cd through Mo₂C, by Mo vacancies", "series": ["Cd in conducting carbides, on a metal's site", "Guests in Mo₂C, on the Mo site"], "method": "Plane-wave PAW DFT in our DFT code, in a neutral periodic cell of the ideal crystal, of fixed size, at 0 K, with no zero-point energy or spin–orbit coupling. The learned potential PET-OMat-S 1.0 proposed starting structures, and gives none of the values. r²SCAN relaxed them with quicker settings: a 2×2×2 k-mesh, a smearing of 0.2 eV, coarser grids, larger cores for a host's late metals, and plane waves that fade out around 390 eV. r²SCAN's energies are single points at those structures, on a 6×6×5 mesh (interpolated from a coarser one) with that cutoff at 450 eV and a search for lower electronic and magnetic states, and are extrapolated from a smearing of 0.1 eV to none. PBEsol, RPBE and optB86b-vdW gave single points on the coarse mesh, with spin only where r²SCAN has moments and with those structures stretched to each one's own lattice, and take r²SCAN's correction for the mesh.", "search": "The potential found 53 forms and tried 203 paths between them. r²SCAN then made 26 relaxations, screened the saddles that could matter by single points, and made 27 climbing-image elastic bands, from bent starts. No saddle's vibrations were calculated. The search allows one vacancy, within 5.6 Å of the guest, and at most one host atom on a wrong site, so it leaves out clusters of vacancies. This is diffusion through the perfect lattice, while in a real film grain boundaries are often much faster.", "definitions": "The migration barrier is the highest saddle of the lowest path found on which the guest can travel without end, over the defect's lowest form. The pair has to travel as a whole, so the vacancy must also get round the guest, or leave it and come back. A binding energy is positive where the two attract. The activation energies are the highest saddle over the lone guest on its site, with and without the cost of making the vacancy, and hold at low temperature while few guests are paired. But where a vacancy costs less than the binding energy, most guests on these sites are paired in equilibrium, so the one with equilibrium vacancies counts from the pair, and equals the migration barrier. Clusters aren't allowed for. A guest that prefers another sort of site has to pay that difference too. A removed host atom goes to a reservoir at either of two limits. Each is where the host meets that pure element (body-centred cubic Mo; diamond) or, if that comes first, where the other element's vacancies cost nothing. Each method has its own limits, which are named as in r²SCAN. These are outer bounds, which ignore antisites, the host's other compounds and any that the guest would form. A relaxation volume is by how much the defect would swell the crystal at a fixed shape (which the bulk modulus also assumes), and directions are on the conventional cell's three axes.", "known_errors": "Against measurements, the main method's activation energies with equilibrium vacancies, taken at a pure element's chemical potential or midway between the two and not at these records' narrower limits, were 51% off on average (2.25 eV, and at worst 101% too high, for Mo in MoSi₂) for 10 cases in TiC, ZrC, NbC, NiAl, MoSi₂, TiSi₂, CoSi₂ and TiN, and 9 were too high. That misses our mark for the values. The other functionals erred alike. The cell's size and the search's limits explain a part. The rest, which wasn't tested, is probably that real samples are off stoichiometry, and diffuse by clusters of defects or along boundaries. So diffusion in a real film may be many decades faster. The barrier wasn't checked apart from the other terms. In tests, a final mesh 1.6 times as dense moved 9 barriers by 0.01 eV on average (0.4% of their size, and 0.03 eV at most), and 21 vacancies' formation energies by 0.03 eV on average (1.4% of their size, and 0.13 eV at most). Cells of twice the size moved 14 barriers by 0.09 eV on average (3.0% of their size, and 0.39 eV at most), and 12 vacancies' formation energies by 0.07 eV on average (2.3% of their size, and 0.29 eV at most). VASP in our DFT code's place moved 7 barriers by 0.01 eV on average (0.3% of their size, and 0.02 eV at most), and 4 vacancies' formation energies by 0.01 eV on average (0.3% of their size, and 0.02 eV at most). The search can miss a lower path or form. Of 53 routes that a test searched again, twice as hard and with other potentials, 4 ended with a saddle or a resting form over 0.1 eV lower, and 2 with one that much higher, by up to 23% of the barrier. Binding energies are less sure in proportion. The denser mesh moved 7 of them by 0.03 eV on average (9% of their size, and 0.06 eV at most), and the larger cells moved 10 by 0.04 eV (10%, and 0.14 eV at most).", "host": {"name": "Mo₂C", "structure": "anti-α-PbO₂ type", "space_group": "Pbcn (60)", "r²SCAN lattice constants, Å": [4.725, 6.052, 5.209], "r²SCAN bulk modulus, GPa": 308, "supercell": "144 sites, at least 12.05 Å from their images", "formation energy, eV per atom": {"r²SCAN": -0.17, "PBEsol": -0.2, "RPBE": -0.18, "optB86b-vdW": -0.19}, "r²SCAN mean Bader charges, e": {"Mo": 0.8, "C": -1.61}, "r²SCAN chemical potentials, in eV from the pure elements'": {"Mo-rich": {"Mo": 0.0, "C": -0.51}, "C-rich": {"Mo": -0.25, "C": 0.0}}}, "values": {"migration barrier, eV": {"r²SCAN": 3.15, "PBEsol": 3.19, "RPBE": 3.11, "optB86b-vdW": 3.11}, "vacancy's formation energy, eV": {"against pure Mo": {"r²SCAN": 2.52, "PBEsol": 2.93, "RPBE": 2.46, "optB86b-vdW": 2.77}, "Mo-rich": {"r²SCAN": 2.52, "PBEsol": 2.93, "RPBE": 2.46, "optB86b-vdW": 2.77}, "C-rich": {"r²SCAN": 2.27, "PBEsol": 2.63, "RPBE": 2.19, "optB86b-vdW": 2.49}}, "activation energy with equilibrium vacancies, eV": {"Mo-rich": {"r²SCAN": 5.05, "PBEsol": 5.51, "RPBE": 4.96, "optB86b-vdW": 5.24}, "C-rich": {"r²SCAN": 4.79, "PBEsol": 5.21, "RPBE": 4.69, "optB86b-vdW": 4.96}}, "binding energy of the lowest pair, eV": {"r²SCAN": 0.63, "PBEsol": 0.61, "RPBE": 0.61, "optB86b-vdW": 0.65}, "activation energy at a fixed concentration of vacancies, eV": {"r²SCAN": 2.52, "PBEsol": 2.58, "RPBE": 2.5, "optB86b-vdW": 2.47}, "r²SCAN binding energy of a pair 5.15 Å apart, partly with the quicker settings, eV": -0.01, "the path's highest hop that moves the guest": {"in which": "the guest moves 2.71 Å", "its top over the lowest pair, eV": {"r²SCAN": 1.14, "PBEsol": 1.18, "RPBE": 1.1, "optB86b-vdW": 1.18}}, "directions": "That barrier is for travel in all three dimensions.", "agreement": "r²SCAN, PBEsol, RPBE and optB86b-vdW put the migration barrier from 3.11 to 3.19 eV, a spread of 3% of r²SCAN's value."}, "rates": {"about": "Each is log₁₀ of a rate in s⁻¹, as ν exp(−E/kT) with that functional's energy. ν is 3.6 THz, the frequency in a sine-shaped well of the limiting hop's r²SCAN height, length and mass. That leaves out the entropy and the number of equivalent hops, which can add two or more decades, and an error of 0.1 eV is 0.75 decades at 400 °C.", "one pair's passages over the highest saddle": {"100 °C": {"r²SCAN": -30.0, "PBEsol": -30.5, "RPBE": -29.4, "optB86b-vdW": -29.5}, "400 °C": {"r²SCAN": -11.0, "PBEsol": -11.3, "RPBE": -10.7, "optB86b-vdW": -10.7}, "800 °C": {"r²SCAN": -2.2, "PBEsol": -2.4, "RPBE": -2.0, "optB86b-vdW": -2.1}}}, "the lowest form, in r²SCAN": {"form": "The guest lies off the sites, 0.9 Å from the nearest. Empty sites: Mo (0.9 Å from the guest), Mo (2.0 Å from the guest).", "guest's nearest atoms' distances, Å": {"C": [2.39, 2.46, 2.48, 2.91], "Mo": [2.73, 2.73, 2.78, 2.78, 3.09]}, "guest's Bader charge, e": 0.52, "guest's Bader volume, Å³": 15.7, "guest's moment, μB": 0.0, "relaxation volume, Å³": -1.3, "atoms around the guest (x y z from it, Å)": "C -0.49 2.02 1.17; C 1.91 0.47 -1.48; C 1.94 -1.04 1.15; Mo -1.65 0.49 2.11; Mo 0.73 -1.04 -2.41; Mo -1.73 2.11 -0.52; Mo 0.83 -2.65 0.21; C -0.45 -2.50 -1.43; Mo 0.73 -1.01 2.83; C -2.76 -1.00 1.15; C -2.79 0.48 -1.42; Mo 0.79 2.02 -2.37; Mo 3.10 -1.00 -0.59"}, "the highest saddle, in r²SCAN": {"on a hop in which": "an atom of Mo moves 3.07 Å", "that atom's nearest atoms' distances, Å": {"C": [2.35, 2.42, 2.43, 2.44, 2.73, 2.97], "Mo": [2.58, 2.69, 2.78, 2.8]}, "guest's nearest atoms' distances, Å": {"C": [2.28, 2.28, 2.33], "Mo": [2.85, 2.88, 2.91, 2.94]}, "guest's Bader charge, e": 0.43, "guest's Bader volume, Å³": 14.9, "guest's moment, μB": 0.0, "relaxation volume, Å³": -3.3, "atoms around the guest (x y z from it, Å)": "C -1.38 -0.15 1.81; C 1.14 -1.75 -0.91; C -1.61 1.37 -0.99; Mo 2.24 -0.16 -1.75; Mo 2.33 1.43 0.91; Mo -0.22 1.36 -2.56; Mo -0.20 2.94 0.02; Mo -0.12 1.32 2.65; Mo -2.53 1.36 0.85; Mo 2.32 -1.72 0.82; Mo -0.12 -1.67 -2.61; Mo -2.47 -1.69 0.89; Mo -0.11 -3.13 0.02; Mo -0.19 -1.69 2.69"}, "path": {"about": "Energies here are r²SCAN's with the quicker settings, over form A, which is the lowest with the final ones. These hops can be repeated without end, and each round advances the guest by 2.6 Å along [0 0 1] on average.", "forms": {"A": {"energy, eV": 0.0, "form": "The guest lies off the sites, 0.9 Å from the nearest. Empty sites: Mo (0.9 Å from the guest), Mo (2.0 Å from the guest)."}, "B": {"energy, eV": 0.39, "form": "The guest is on a site of Mo, 0.42 Å from its centre. Empty site: Mo (2.6 Å from the guest)."}, "C": {"energy, eV": 0.73, "form": "The guest is on a site of Mo, 0.18 Å from its centre. Empty site: Mo (5.5 Å from the guest)."}, "D": {"energy, eV": 0.59, "form": "The guest is on a site of Mo, 0.18 Å from its centre. Empty site: Mo (4.1 Å from the guest)."}, "E": {"energy, eV": 0.58, "form": "The guest is on a site of Mo, 0.2 Å from its centre. Empty site: Mo (5.5 Å from the guest)."}, "F": {"energy, eV": 0.43, "form": "The guest is on a site of Mo, 0.55 Å from its centre. Empty site: Mo (2.4 Å from the guest)."}, "G": {"energy, eV": 0.6, "form": "The guest is on a site of Mo, 0.19 Å from its centre. Empty site: Mo (5.2 Å from the guest)."}, "H": {"energy, eV": 0.51, "form": "The guest is on a site of Mo, 0.14 Å from its centre. Empty site: Mo (3.0 Å from the guest)."}, "I": {"energy, eV": 0.5, "form": "The guest is on a site of Mo, 0.37 Å from its centre. Empty site: Mo (2.7 Å from the guest)."}, "J": {"energy, eV": 0.55, "form": "The guest is on a site of Mo, 0.15 Å from its centre. Empty site: Mo (4.2 Å from the guest)."}, "K": {"energy, eV": 0.7, "form": "The guest is on a site of Mo, 0.19 Å from its centre. Empty site: Mo (5.7 Å from the guest)."}, "L": {"energy, eV": 0.66, "form": "The guest is on a site of Mo, 0.13 Å from its centre. Empty site: Mo (3.1 Å from the guest)."}, "M": {"energy, eV": 0.64, "form": "The guest is on a site of Mo, 0.2 Å from its centre. Empty site: Mo (4.9 Å from the guest)."}, "N": {"energy, eV": 0.61, "form": "The guest is on a site of Mo, 0.11 Å from its centre. Empty site: Mo (3.0 Å from the guest)."}}, "hops": [{"from": "B", "to": "C", "in which": "an atom of Mo moves 3.03 Å", "top, eV": 2.92}, {"from": "C", "to": "D", "in which": "an atom of Mo moves 2.84 Å", "top, eV": 2.79}, {"from": "D", "to": "E", "in which": "an atom of Mo moves 3.07 Å", "top, eV": 2.95}, {"from": "E", "to": "F", "in which": "an atom of Mo moves 2.87 Å", "top, eV": 2.84}, {"from": "F", "to": "F", "in which": "the guest moves 1.93 Å", "top, eV": 0.49}, {"from": "F", "to": "E", "in which": "an atom of Mo moves 2.87 Å", "top, eV": 2.84}, {"from": "E", "to": "D", "in which": "an atom of Mo moves 3.07 Å", "top, eV": 2.95}, {"from": "D", "to": "C", "in which": "an atom of Mo moves 2.84 Å", "top, eV": 2.79}, {"from": "C", "to": "G", "in which": "an atom of Mo moves 2.9 Å", "top, eV": 3.01}, {"from": "G", "to": "H", "in which": "an atom of Mo moves 2.88 Å", "top, eV": 2.78}, {"from": "H", "to": "I", "in which": "the guest moves 2.71 Å", "top, eV": 1.13}, {"from": "I", "to": "J", "in which": "an atom of Mo moves 2.82 Å", "top, eV": 2.76}, {"from": "J", "to": "K", "in which": "an atom of Mo moves 2.92 Å", "top, eV": 2.88}, {"from": "K", "to": "L", "in which": "an atom of Mo moves 3.07 Å", "top, eV": 3.1}, {"from": "L", "to": "M", "in which": "an atom of Mo moves 2.79 Å", "top, eV": 2.82}, {"from": "M", "to": "N", "in which": "an atom of Mo moves 2.9 Å", "top, eV": 2.99}, {"from": "N", "to": "B", "in which": "the guest moves 2.58 Å", "top, eV": 0.92}]}, "run_times": ["r²SCAN relaxation of the perfect supercell, in our DFT code (144 atoms): 133 s on 16 vCPUs (AMD EPYC).", "r²SCAN single points at the full cutoff, on the fine mesh with a search for lower electronic states, and on the coarse mesh, in our DFT code, 2 runs (143 to 144 atoms): 696 to 727 s each on 32 vCPUs (AMD EPYC).", "single points in PBEsol, RPBE, optB86b-vdW, in our DFT code, 2 runs (143 to 144 atoms): 348 to 395 s each on 8 vCPUs (AMD EPYC).", "relaxations of a reference crystal or molecule in each functional, in our DFT code, 8 runs (1 to 12 atoms): 5 to 66 s each on 8 vCPUs (AMD EPYC, Intel Xeon, Intel Xeon 6975P-C, Intel Xeon Platinum 8488C).", "a search for forms and paths with the learned potential PET-OMat-S 1.0, which only proposes structures (143 atoms): 2,281 s on 8 vCPUs (AMD EPYC).", "a stretch of the search for the lowest path, which is many r²SCAN relaxations and elastic bands, in our DFT code (143 atoms): 894 s on one H100.", "r²SCAN single points at the full cutoff, on the fine mesh with a search for lower electronic states, and on the coarse mesh, in our DFT code, 9 runs (143 to 144 atoms): 40 to 56 s each on one H100.", "single points in PBEsol, RPBE, optB86b-vdW, in our DFT code, 2 runs (143 to 144 atoms): 14 to 65 s each on one H100.", "a search for single sites' forms with the learned potential PET-OMat-S 1.0, which only proposes structures, 2 runs (143 to 144 atoms): 51 to 343 s each on 4 vCPUs (Intel Xeon).", "r²SCAN relaxations of one site, in our DFT code, 2 runs (143 to 144 atoms): 166 to 1,645 s each on 8 vCPUs (AMD EPYC, AMD EPYC 9755)."]}